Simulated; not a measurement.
{"formula": "Fe3Sn2", "space_group": "Pnma", "property": "relaxed structure and formation energy", "method": {"name": "r²SCAN", "program": "dft", "known_error": "On magnetic metals in our tests, it missed measured formation enthalpies by 0.08 eV per atom and volumes by 2% on average. Its competing phases and elements may have used any of our builds. Put on one zero, their energies agreed within 0.13 meV per atom in nine of ten, but about one magnetic run in fifty ended in another state."}, "notes": ["A learned potential took the relaxation's first steps, and DFT finished it. No distortion of lower symmetry was looked for, except any that an order of spins or orbitals brings, so the crystal may be unstable against one.", "The values with spin–orbit coupling rest on a further run, with no atom moved and the spins started along c. All the others leave it out.", "The hull is built from a list of measured and predicted phases of these elements, in the same method. Most of those were relaxed by a learned potential and then loosely by DFT, which in a few left the potential's cell as it was.", "In our tests the cohesive energies of 22 transition metals missed by 0.4 eV per atom on average, and a compound carries its elements' errors in proportion.", "The states at the Fermi level are averaged over about 0.1 eV.", "A label such as Fe1 counts that element's sites, in the structure's order.", "The formation energy is relative to ferromagnetic bcc Fe and grey Sn.", "r²SCAN puts the magnetic metals Cr, Fe and Co too low in energy beside many of their compounds, so one that has been made can seem unstable, most of all where that element is among its competing phases. In our tests, the formation energies of CoSb, Co₂P, Zr₂Co, HfCo₂, FeGe, FeSi and Cr₃Si lay about 0.1 to 0.2 eV per atom above measured ones, but those of Pt's alloys with Cr or Fe (CrPt₃, FePt, FePt₃ and Fe₃Pt) lay about as far below. r²SCAN puts grey tin, the reference for Sn, about 0.1 eV per atom too far below white tin, the metal (against the real difference in Mehl et al., arXiv:2010.07168). So a metal's formation energy can be about 0.1 eV too high for each Sn atom, as our fit to measured intermetallics also finds, with a wide scatter. That changes its energy above the hull only where elemental Sn is a competing phase.", "r²SCAN can give a metal moments that are too large, or that the real one lacks, and can choose the wrong order."], "values": {"formation_energy_eV_per_atom": 0.089, "energy_above_hull_meV_per_atom": 89, "cohesive_energy_eV_per_atom": 4.01, "band_gap_eV": 0.0, "states_at_fermi_level_per_eV_per_atom": 0.45, "unenhanced_sommerfeld_coefficient_mJ_per_K2_per_mol_of_atoms": 1.05, "density_g_per_cm3": 8.32, "volume_Å3_per_atom": 16.16, "magnetic_order": "ferromagnetic", "kind_of_order_is_decided_in_this_method": true, "net_moment_μB_per_formula_unit": 7.49, "formation_energy_with_spin_orbit_eV_per_atom": 0.09, "band_gap_with_spin_orbit_eV": 0.0, "states_at_fermi_level_with_spin_orbit_per_eV_per_atom": 0.43, "dimensions_of_bonding": 3, "is_polar": false, "nearest_neighbours_Å": {"Fe–Fe": 2.5, "Fe–Sn": 2.62}, "neighbours": {"Fe1": "6 Fe (2 at 2.60, 2 at 2.74 and 2 at 2.76 Å) and 5 Sn at 2.62 to 2.71 Å", "Fe2": "5 Fe at 2.50 to 2.77 Å and 6 Sn at 2.68 to 2.99 Å", "Sn1": "9 Fe at 2.64 to 2.76 Å", "Sn2": "8 Fe at 2.62 to 2.99 Å and 2 Sn at 3.09 Å"}, "lowest_mixture_of_other_formulas": [{"formula": "Fe", "share_of_atoms": 0.6}, {"formula": "Sn", "share_of_atoms": 0.4}], "energy_above_that_mixture_meV_per_atom": 89}, "measured": ["Measured on Fe3Sn2 (R-3m): net moment 1.18 μB/atom (roughly, at 5 K).", "Measured on Fe3Sn2 (monoclinic): saturation moment per atom 1.29 μB."], "structure": {"cell": {"a": 7.304, "b": 5.263, "c": 8.407}, "sites": [["Fe", "4c", 0.0899, 0.25, 0.1298], ["Fe", "8d", 0.2217, 0.5127, 0.8732], ["Sn", "4c", 0.396, 0.25, 0.6455], ["Sn", "4c", 0.4456, 0.25, 0.0844]], "relaxed_in": "r²SCAN", "before_relaxation": {"source": "a guess, made by putting other elements into another crystal's structure, and relaxing or resizing it with learned potentials", "space_group": "Pnma", "cell": {"a": 7.307, "b": 5.279, "c": 8.38}, "sites": [["Fe", "4c", 0.0893, 0.25, 0.1192], ["Fe", "8d", 0.2178, 0.512, 0.8812], ["Sn", "4c", 0.3949, 0.25, 0.656], ["Sn", "4c", 0.4474, 0.25, 0.09]]}}, "notes_on_the_results": {"notes": ["Another structure of this formula, one from the Materials Project in space group R-3m, lies 18 meV per atom below the crystal. That structure has a formation energy of 0.071 eV per atom and 16.4 Å³ per atom, and is listed with 10 atoms in its primitive cell. On its own mesh of k-points, that structure's gap is zero in r²SCAN. The Materials Project or the COD lists a sample in that space group.", "The relaxed crystal is itself among the listed phases, one built by analogy with a form of Ni₃Sn₂."]}, "run_times": {"relaxation_and_ground_state": ["The learned potential PET-OMat, first guess at the structure, which DFT may not use (20 atoms): 7 s on 4 vCPUs (AMD EPYC).", "r²SCAN single point, 3 runs (20 atoms): from 13 s (144 k-points, light settings) to 29 s (36 k-points, spin-polarised) on 4 vCPUs (AMD EPYC), summing to 65 s.", "r²SCAN single point, 15 runs (spin-polarised): from 14 s to 44 s (both of those: 20 atoms, 144 k-points, light settings) on 16 vCPUs, summing to 7.0 min.", "r²SCAN relaxation, 5 runs (20 atoms, 120 k-points, spin-polarised): from 32 s (6 steps) to 77 s (7 steps) on 16 vCPUs (AMD EPYC), summing to 4.8 min.", "r²SCAN single point with band energies (20 atoms, 280 k-points, bands at 145 k-points, spin-polarised): 81 s on 16 vCPUs (AMD EPYC).", "r²SCAN single point with density of states (20 atoms, 64 k-points, 512-point k-mesh for the density of states, spin-polarised): 38 s on 16 vCPUs (AMD EPYC).", "r²SCAN+SOC single point with density of states (20 atoms, 64 k-points, 512-point k-mesh for the density of states): 2.1 min on 16 vCPUs (AMD EPYC).", "Together these used 4.3 vCPU-hours."]}}